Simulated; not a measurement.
{"formula": "YO(OH)", "space_group": "P2_1/m", "property": "Seebeck coefficient against doping and temperature", "of": {"carriers": "electrons"}, "method": {"name": "Boltzmann equation at a constant relaxation time, on HSE06's bands with spin–orbit coupling, as our own script fitted them to its levels and r²SCAN's", "program": "The DFT code and BoltzTraP2 26.3.1", "known_error": "In our only tests with gaps over 1 eV in r²SCAN, on three oxides and TiCoSb, whose gaps reach 2.2 eV, it fell short of all 14 measured coefficients, typically by a third."}, "notes": ["BoltzTraP2 interpolated the bands from 262 k-points that symmetry leaves distinct, and misses further points near the edges by about 1 meV.", "Each mass is that of one parabolic band with as many electrons and the same conductivity or Seebeck coefficient.", "The values without an axis are for grains of all orientations side by side. In so low a symmetry the axes are the conductivity's principal ones, which are found anew at each doping and temperature.", "While one sign of carrier conducts, the coefficient depends on how the relaxation time changes with energy, and not on its length. The second set of values has scattering in proportion to the density of states, which in doped crystals missed measurements by more, nearly always falling short, and sometimes had the wrong sign.", "Doping only moves the Fermi level in the static crystal's bands, which is crude at 10²¹ per cm³. Phonon drag and polarons are left out, and whether the crystal can be so doped or so heated isn't calculated.", "The remaining notes are on the crystal's structure and ground state.", "The gap in r²SCAN is typically 20 to 30% too narrow, by our tests."], "caution": "The crystal's structure or ground state is in some doubt; see the notes after the results.", "values": {"net_doping_per_cm3": [1e+18, 1e+19, 1e+20, 1e+21], "seebeck_coefficient_microvolt_per_K": {"300 K": [-402, -212, -69, -35], "600 K": [-494, -299, -126, -73], "900 K": [-558, -362, -183, -108]}, "seebeck_coefficient_with_scattering_by_density_of_states_microvolt_per_K": {"300 K": [-351, -167, -42, 73], "600 K": [-441, -247, -80, 64], "900 K": [-492, -296, -113, 37]}, "seebeck_coefficient_by_axis_microvolt_per_K": {"best conducting": {"300 K": [-403, -213, -70, -37], "600 K": [-495, -299, -124, -72], "900 K": [-553, -356, -174, -108]}, "second": {"300 K": [-403, -212, -71, -14], "600 K": [-496, -301, -130, -50], "900 K": [-562, -366, -188, -89]}, "third": {"300 K": [-401, -210, -65, -55], "600 K": [-490, -295, -123, -97], "900 K": [-561, -365, -191, -130]}}, "conductivity_over_relaxation_time_1e18_per_ohm_m_s": {"300 K": [0.056, 0.56, 5.2, 26], "600 K": [0.053, 0.53, 5.0, 26], "900 K": [0.048, 0.47, 4.4, 25]}, "conductivity_over_relaxation_time_by_axis_1e18_per_ohm_m_s": {"best conducting": {"300 K": [0.067, 0.67, 6.4, 30], "600 K": [0.065, 0.64, 6.1, 29], "900 K": [0.057, 0.57, 5.2, 27]}, "second": {"300 K": [0.055, 0.54, 5.1, 25], "600 K": [0.052, 0.52, 5.0, 25], "900 K": [0.048, 0.47, 4.4, 25]}, "third": {"300 K": [0.047, 0.46, 4.2, 23], "600 K": [0.043, 0.43, 3.9, 23], "900 K": [0.039, 0.38, 3.5, 23]}}, "fermi_level_above_the_conduction_band_bottom_eV": {"300 K": [-0.06, 0.01, 0.15, 0.46], "600 K": [-0.17, -0.04, 0.13, 0.44], "900 K": [-0.31, -0.12, 0.09, 0.4]}, "conductivity_mass_in_electron_masses": {"300 K": [0.5, 0.51, 0.54, 1.1], "600 K": [0.53, 0.53, 0.56, 1.1], "900 K": [0.59, 0.59, 0.64, 1.1]}, "seebeck_mass_in_electron_masses": {"300 K": [0.49, 0.49, 0.51, 1.2], "600 K": [0.5, 0.5, 0.52, 1.2], "900 K": [0.55, 0.55, 0.59, 1.3]}, "highest_power_factor_over_relaxation_time_1e10_W_per_m_K2_s": {"300 K": 3.2, "600 K": 14, "900 K": 29}, "doping_at_that_power_factor_per_cm3": {"300 K": 1e+21, "600 K": 1e+21, "900 K": 1e+21}, "seebeck_coefficient_at_that_power_factor_microvolt_per_K": {"300 K": -35, "600 K": -73, "900 K": -108}, "with_a_coefficient_of_at_least_100_microvolt_per_K": {"highest_power_factor_over_relaxation_time_1e10_W_per_m_K2_s": {"300 K": 2.9, "600 K": 7.9}, "doping_at_that_power_factor_per_cm3": {"300 K": 3e+19, "600 K": 9e+19}, "seebeck_coefficient_at_that_power_factor_microvolt_per_K": {"300 K": -130, "600 K": -135}}, "gap_of_these_bands_eV": 5.78}, "structure": {"cell": {"a": 4.302, "b": 3.639, "c": 5.965, "beta": 108.96}, "sites": [["Y", "2e", 0.1681, 0.25, 0.3111], ["O", "2e", 0.734, 0.25, 0.4493], ["O", "2e", 0.7497, 0.25, 0.9381], ["H", "2e", 0.5198, 0.25, 0.9219]], "relaxed_in": "r²SCAN", "starting_structure": "a calculated one from the Materials Project"}, "ground_state": {"method": "r²SCAN", "program": "dft", "energy_above_hull_meV_per_atom": 0, "magnetic_order": "none"}, "notes_on_the_results": {"notes": ["The bands are r²SCAN's, corrected by a fit to HSE06's own levels at 72 k-points. Near the edges the fit misses a point that is left out of it by about 1 meV, on average.", "The bands have a gap of 5.78 eV, against a gap of 4.78 eV in r²SCAN with spin–orbit coupling.", "Within 0.3 eV of their bottom, the conduction bands have minima at Γ (one valley).", "The highest power factor is sought among the dopings of 10¹⁷ to 10²¹ per cm³ that give the coefficient the carriers' own sign, and leave the Fermi level within 0.5 eV of the gap. At 300, 600 and 900 K it is still rising at one of those limits. At 300 and 600 K its coefficient is under 100 μV/K in size, so the carriers' own conduction of heat would leave a poor thermoelectric.", "The remaining notes are on the crystal's structure and ground state.", "Learned potentials relaxed some other structures of this formula and put them higher, and DFT didn't calculate them, so one may still be lower."]}, "run_times": {"this_property": ["r²SCAN+SOC single point with band energies, 4 runs (8 atoms, 96 k-points): from 6 s (bands at 22 k-points) to 12 s (bands at 135 k-points) on 16 vCPUs, summing to 33 s.", "r²SCAN+SOC single point with band energies (8 atoms, 96 k-points, bands at 10 k-points): 8 s on 4 vCPUs (AMD EPYC).", "Gaussian-process model of a hybrid's correction to the bands, 3 runs: 1 to 2 s each on 4 vCPUs (Intel Xeon), summing to 4 s.", "HSE06+SOC single point with band energies, 2 runs (8 atoms, 75 k-points, light settings): 25 s (bands at 20 k-points) and 33 s (bands at 28 k-points) on 16 vCPUs (AMD EPYC).", "BoltzTraP2, band interpolation and Boltzmann transport (8 atoms, 6 bands, 262 irreducible k-points): 10 s on 4 vCPUs (Intel Xeon).", "BoltzTraP2, band interpolation and search for valleys (8 atoms, 6 bands, 262 irreducible k-points): 4 s on 4 vCPUs (Intel Xeon).", "Together these used 26 vCPU-minutes."]}}